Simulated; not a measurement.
{"formula": "K3PmSm2O6", "space_group": "C2/m", "property": "relaxed structure and formation energy", "method": {"name": "r²SCAN", "program": "our DFT code", "known_error": "On compounds of trivalent lanthanides with 4f in the core in our tests, it missed measured volumes by 1.5% and five formation enthalpies by 0.1 eV per atom on average. Its competing phases and elements may have used any of our builds. Put on one zero, their energies agreed within 0.13 meV per atom in nine of ten, but about one magnetic run in fifty ended in another state."}, "notes": ["A learned potential took the relaxation's first steps, and DFT finished it. No distortion of lower symmetry was looked for, except any that an order of spins or orbitals brings, so the crystal may be unstable against one.", "The hull is built from a list of measured and predicted phases of these elements, in the same method. Most of those were relaxed by a learned potential and then loosely by DFT, which in a few left the potential's cell as it was.", "The density takes Pm's mass number as 145.", "A label such as K1 counts that element's sites, in the structure's order.", "The formation energy is relative to bcc K, double hcp Pm, rhombohedral Sm and O₂ molecules.", "Our list of phases has no other structure of this formula, so none was compared.", "Pm and Sm are calculated as trivalent, with their 4f electrons held in the core, so those moments and levels are left out. Their PAW files are pslibrary's, regenerated with an added f projector that was set by agreement with VASP.", "Holding 4f in the core leaves false steps in formation energy from one lanthanide to the next. In our tests against measurement, and relative to La₂O₃, the sesquioxides in plain r²SCAN are bound too weakly by 0.4 eV for each Pr, 0.25 for Nd and 0.1 for Sm, and too strongly by up to 0.1 for Tb to Er and 0.2 for Tm. Gd's and Lu's, with 4f in the valence, are 0.15 and 0.2 too weak on that scale. The steps are smaller in alloys. The energy above the hull mostly cancels these steps. A frozen 4f shell overstates the lanthanides' contraction. In our r²SCAN tests against measured cells, insulators' volumes were typically 2% too large with Pr or Nd and 1 to 2% too small with Dy to Tm, against 0.5% too large with Y, La or Lu. Sm's empty 4f level may really lie below the conduction band, and narrow the gap.", "Promethium has no stable isotope, so this crystal is radioactive.", "The gap in r²SCAN is usually too narrow, unless a real 4f level lies inside it."], "structure": {"cell": {"a": 6.182, "b": 10.707, "c": 6.56, "beta": 108.31}, "sites": [["K", "2a", 0, 0, 0], ["K", "4g", 0, 0.333, 0], ["Pm", "2d", 0, 0.5, 0.5], ["Sm", "4h", 0, 0.1667, 0.5], ["O", "4i", 0.2283, 0, 0.6911], ["O", "8j", 0.2313, 0.3323, 0.6909]], "relaxed_in": "r²SCAN", "before_relaxation": {"source": "a calculated one from the Alexandria database", "space_group": "C2/m", "cell": {"a": 6.227, "b": 10.787, "c": 6.631, "beta": 108.23}, "sites": [["K", "2a", 0, 0, 0], ["K", "4g", 0, 0.3332, 0], ["Pm", "2d", 0, 0.5, 0.5], ["Sm", "4h", 0, 0.1667, 0.5], ["O", "4i", 0.2283, 0, 0.6893], ["O", "8j", 0.2304, 0.3326, 0.6892]]}}, "values": {"formation_energy_eV_per_atom": -2.899, "energy_above_hull_meV_per_atom": 0, "band_gap_eV": 4.23, "gap_is_direct": false, "least_direct_gap_eV": 4.33, "density_g_per_cm3": 5.31, "volume_Å3_per_atom": 17.17, "magnetic_order_without_4f_moments": "none", "dimensions_of_bonding": 3, "is_polar": false, "nearest_neighbours_Å": {"Sm–O": 2.37, "Pm–O": 2.39, "K–O": 2.81}, "neighbours": {"K1": "6 O (2 at 2.81 and 4 at 2.82 Å) [KO₆ octahedron, angles 78 to 102°]", "K2": "6 O (2 at 2.81, 2 at 2.82 and 2 at 2.83 Å) [KO₆ octahedron, angles 78 to 102°]", "Pm": "6 O at 2.39 Å [PmO₆ octahedron, angles 83 to 97°]", "Sm": "6 O at 2.37 Å [SmO₆ octahedron, angles 83 to 97°]", "O1": "2 Sm at 2.37 Å, 1 Pm at 2.39 Å and 3 K (1 at 2.81 and 2 at 2.83 Å)", "O2": "2 Sm at 2.37 Å, 1 Pm at 2.39 Å and 3 K (1 at 2.81 and 2 at 2.82 Å)"}, "shortest_distances_of_other_pairs_Å": {"K–K": 3.57, "Pm–Sm": 3.57, "Sm–Sm": 3.57, "K–Sm": 3.73, "K–Pm": 3.73}, "lowest_mixture_of_other_formulas": [{"formula": "KSmO2", "space_group": "R-3m", "share_of_atoms": 0.667, "formation_energy_eV_per_atom": -2.912, "structure_is_from": "the Materials Project"}, {"formula": "KPmO2", "space_group": "R-3m", "share_of_atoms": 0.333, "formation_energy_eV_per_atom": -2.874, "structure_is_by_analogy": true}], "energy_above_that_mixture_meV_per_atom": 0}, "notes_on_the_results": {"notes": ["Through its 6 O, Pm shares edges with 6 Sm. Through its 6 O, Sm shares edges with 3 Pm and 3 Sm. That count leaves out K.", "No moments survive from a start with parallel spins.", "The band gap is indirect, from Γ to the zone-boundary point k = (0, 1, 0). The least direct gap lies at the zone-boundary point k = (0.5, 0.5, −0.5). Here k is in the reciprocal axes of the conventional cell."]}, "run_times": {"relaxation_and_ground_state": ["The learned potential PET-OMat, first guess at the structure, which DFT may not use (12 atoms): 11 s on 4 vCPUs (AMD EPYC).", "Our DFT code, r²SCAN single point, 2 runs (12 atoms): 28 s (192 k-points) and 30 s (45 k-points, spin-polarised) on 4 vCPUs (Intel Xeon).", "Our DFT code, r²SCAN relaxation (12 atoms, 45 k-points, 5 steps): 21 s on 4 vCPUs (Intel Xeon).", "Our DFT code, r²SCAN single point with band energies (12 atoms, 45 k-points, bands at 84 k-points): 8 s on 16 vCPUs (Intel Xeon).", "Our DFT code, r²SCAN single point with band energies (12 atoms, 45 k-points, bands at 17 k-points): 14 s on 4 vCPUs (Intel Xeon).", "Together these used 9.1 vCPU-minutes."]}}